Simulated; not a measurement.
{"material": "A free film of polar orthorhombic (Pca2₁) Hf0.5Zr0.5O2 with (001) faces, 6 layers of cations thick, at its crystal's own lattice, with 1 × (O added as a peroxide) on each face of the cell", "series": ["A free film of polar orthorhombic (Pca2₁) Hf0.5Zr0.5O2 with (001) faces, 6 layers of cations thick, at its crystal's own lattice, with both faces ended alike. What changes is the ending.", "A free film of a compound in the phase polar orthorhombic (Pca2₁) with (001) faces, 6 layers of cations thick, at its crystal's own lattice, with 1 × (O added as a peroxide) on each face of the cell. What changes is the compound.", "A free film of Hf0.5Zr0.5O2 with faces that come from the fluorite cube's {100}, 6 layers of cations thick, at its crystal's own lattice, with 1 × (O added as a peroxide) on each face of the cell. What changes is the phase and its face.", "A free film of polar orthorhombic (Pca2₁) Hf0.5Zr0.5O2 with (001) faces, 6 layers of cations thick, at its crystal's own lattice, with n × (O added as a peroxide) on each face of the cell. What changes is the number n."], "method": "Plane-wave PAW DFT in VASP 6.6.1, with static nuclei and a 600 eV cutoff, on a neutral periodic film of Zr6Hf6O26 with 14 Å of vacuum and a dipole correction. It was cut from the crystal's r²SCAN+rVV10 structure (indexed on a cell of 5.249, 5.038 and 5.061 Å at 90.0°, 90.0° and 90.0°), with a face of 5.038 × 5.249 Å at 90.0°. Hf and Zr fill alternate planes, which cross the film. Energies are on a 2×2 k-mesh that is shifted off Γ. Levels are on a 2×2 one with Γ, which can miss a band's edge, and so are HSE06's energies, as differences from r²SCAN+rVV10's. One-shot HSE06 is HSE06's energy and levels on r²SCAN+rVV10's orbitals, without self-consistency. There is no vibrational energy, substrate or electrode. The learned potential PET-MAD, with an electrostatic term of ours, relaxed 738 arrangements of a face on 1 cut of the crystal, with the inside held, and then 64 whole films. It also relaxed 1 start made from the forms that like films take at another thickness or strain, in a smaller cell or in a like compound, or from its own with Hf and Zr exchanged. With steps from PET-MAD, r²SCAN+rVV10 relaxed 5 structures, and this is the lowest. The others ended +0.17, +0.29, +0.29 and +1.33 eV from it. One that only DFT keeps may have little or no barrier against leaving its phase. No larger cell was searched, and no other phase unless this film or a like one fell into it. Every atom was free, with no symmetry. The other functionals' values are single points on that structure and on its crystal's. By our own marks, a film keeps its phase if at most a twentieth of its middle layers' bonds break, as few are new, and as vectors they lie within 0.35 Å of the crystal's on average. A bond that moves by over 1.2 Å counts as broken.", "known_errors": ["We have no measured energy for this sort of ending.", "The crystals' ionisation energies in HSE06, one-shot or self-consistent, against 9 from photoemission on oxides and GaN: 7% off on average (our mark is 10%), and 3 are too large in size; the changes between them are 71% off (mark 50%), and 24 of 27 go the right way. This missed our marks.", "A search with twice the effort, from another seed, found a lower form, by over 0.02 J/m², in 3 of 34 films with an ending or moved ions that keep their phase. The largest gain was 0.09 J/m², or 8% of their mean surface energy.", "The records give the forms so found, but a film with no such start may have missed as much.", "In PBEsol, Quantum ESPRESSO's energies for each area differ from VASP's by 1.1% on average, in 82 of our bare films.", "On average over the 306 of our bare Hf0.5Zr0.5O2 films that had both, one-shot HSE06 differs from self-consistent HSE06 by 0.2% in the energy for each area, +0.05 eV (+0.6%) in the ionisation energy and +0.13 eV (+2.4%) in the gap."], "doubts": ["Some of these results are doubtful; see the notes after them."], "thickness_at_the_crystal's_density_nm": 1.52, "r²SCAN+rVV10_phase": "Of the 42 bonds that its middle has as cut, it has broken 6, and it has made 3 new. As vectors they lie 0.57 Å from the crystal's. The coordination there is 6.6. So it has left its phase, as it was cut. Of the compound's crystals that we calculated, each turned and strained to fit, the nearest to its middle is monoclinic (P2₁/c), with the atoms a root-mean-square 0.11 Å off, and the next is non-polar orthorhombic (Pbcn), at 0.36 Å.", "energies": {"about": "The film's energy over that of its crystal and the gases, for the area of its two faces, so it's their mean. The cell takes up 1 O2, as free molecules at 0 K.", "excess_energy_J_per_m2": {"r²SCAN+rVV10": 1.795, "r²SCAN": 1.559, "PBEsol": 1.411, "LDA": 1.547, "one-shot HSE06": 1.5, "HSE06": 1.492, "spread_as_percent_of_the_main_value": 21}, "the_compound's_usual_phase": "monoclinic (P2₁/c)", "the_film's_energy_over_that_phase's_crystal_and_the_gases_meV_per_cation": {"r²SCAN+rVV10": 533.0, "r²SCAN": 484.1, "PBEsol": 443.9, "LDA": 469.4, "one-shot HSE06": 479.4, "HSE06": 477.6}, "its_own_crystal's_part_of_that_meV_per_cation": {"r²SCAN+rVV10": 39.3, "r²SCAN": 55.3, "PBEsol": 55.8, "LDA": 43.9, "one-shot HSE06": 66.7, "HSE06": 67.1}, "coverage": "3.78 × (O added as a peroxide) per nm²", "energy_of_the_change_from_the_bare_film_eV": {"for": "each (O added as a peroxide)", "r²SCAN+rVV10": 0.026, "r²SCAN": 0.141, "PBEsol": -0.006, "LDA": -0.304, "one-shot HSE06": 0.311, "HSE06": 0.302, "methods_agree_on_the_sign": "no"}}, "r²SCAN+rVV10_stress": {"about": "The film's stress beyond its crystal's, as the mean of its two faces. It's positive where a face would shrink, and x is along the cell's first axis.", "excess_stress_N_per_m": {"xx": -0.06, "yy": 5.85, "xy": 5.21}}, "r²SCAN+rVV10_polarisation": {"the_crystal's_bound_charge_by_formal_charges": "0.91 e on each face of the cell (55 μC/cm²), positive on the bottom"}, "levels_eV": {"the_top's_vacuum_over_the_bottom's": {"r²SCAN+rVV10": 0.0, "r²SCAN": 0.0, "PBEsol": 0.0, "LDA": 0.0, "HSE06": 0.0}, "about_the_edges": "Against the vacuum beside each face. The film's own edges are its last filled and first empty levels, wherever in the film they lie.", "the_film's_own_edges": {"r²SCAN+rVV10": {"top": {"ionisation_energy": 7.02, "electron_affinity": 3.14}, "bottom": {"ionisation_energy": 7.02, "electron_affinity": 3.14}, "gap": 3.88}, "one-shot HSE06": {"top": {"ionisation_energy": 7.92, "electron_affinity": 2.67}, "bottom": {"ionisation_energy": 7.92, "electron_affinity": 2.67}, "gap": 5.24}, "HSE06": {"top": {"ionisation_energy": 7.9, "electron_affinity": 2.77}, "bottom": {"ionisation_energy": 7.9, "electron_affinity": 2.77}, "gap": 5.13}}, "a_triplet's_energy_over_this_state_in_r²SCAN+rVV10": "about 3.9. "}, "r²SCAN+rVV10_structure": {"about": "Coordinations are Hoppe's effective ones, with their weighted bond lengths. An anion's charge is Bader's, with its hydrogens'. A face's anions are those down to 1.2 Å under its outer layer of cations.", "space_group_within_0.05_A": "P-1", "its_cut_leaves_two_like_faces": false, "the_crystal": {"coordination": 6.8, "bond_A": 2.139, "bader_charge_e": 2.67, "anions": ["4 O on 3 cations at 2.11 Å, -1.33 e", "4 O on 4 cations at 2.18 Å, -1.34 e"]}, "layers_of_cations_from_the_top": {"coordination": [6.0, 6.4, 6.6, 6.6, 6.4, 6.0], "bond_A": [2.111, 2.126, 2.127, 2.127, 2.126, 2.111], "bader_charge_e": [2.62, 2.66, 2.66, 2.66, 2.66, 2.62]}, "spacings_between_them_A": [2.626, 2.644, 2.623, 2.644, 2.626], "their_changes_from_the_crystal's_percent": [3.8, 4.5, 3.7, 4.5, 3.8], "each_face's_anions_and_any_foreign_ones_inside": {"top": ["1 O on 2 cations at 2.03 Å, -1.26 e", "1 O on 3 cations at 2.05 Å, -1.27 e", "1 O on 4 cations at 2.24 Å, -1.36 e", "2 O of a peroxide on 2 cations at 2.20 Å, -0.69 e"], "bottom": ["1 O on 2 cations at 2.03 Å, -1.26 e", "1 O on 3 cations at 2.05 Å, -1.27 e", "1 O on 4 cations at 2.24 Å, -1.36 e", "2 O of a peroxide on 2 cations at 2.20 Å, -0.69 e"]}, "cell_A": [[5.038, 0.0, 0.0], [-0.002, 5.249, 0.0], [0.0, 0.0, 29.4]], "fractional_positions": {"O": "0.8244 0.6693 0.7622; 0.6147 0.8716 0.7616; 0.1740 0.2663 0.7463; 0.2286 0.7619 0.6998; 0.6275 0.2330 0.6877; 0.7043 0.7217 0.6730; 0.0829 0.1510 0.6546; 0.1744 0.6588 0.6140; 0.5422 0.2212 0.5955; 0.6353 0.7390 0.5845; 0.9994 0.2997 0.5637; 0.0953 0.8028 0.5257; 0.4610 0.2323 0.5050; 0.5559 0.7244 0.4951; 0.9216 0.1538 0.4743; 0.0177 0.6568 0.4363; 0.3818 0.2175 0.4155; 0.4749 0.7354 0.4045; 0.8426 0.2978 0.3860; 0.9342 0.8054 0.3454; 0.3126 0.2345 0.3270; 0.3894 0.7229 0.3124; 0.7883 0.1941 0.3002; 0.8430 0.6894 0.2538; 0.4022 0.0841 0.2384; 0.1924 0.2863 0.2378", "Zr": "0.4659 0.5168 0.7296; 0.8512 0.4341 0.6288; 0.3301 0.5220 0.5512; 0.6870 0.4348 0.4488; 0.1660 0.5223 0.3713; 0.5508 0.4389 0.2704", "Hf": "0.9346 0.0011 0.7182; 0.4127 0.9323 0.6403; 0.7658 0.0208 0.5380; 0.2512 0.9359 0.4620; 0.6044 0.0241 0.3597; 0.0823 0.9547 0.2819"}}, "notes_on_the_results": {"doubts": ["This film has left the phase that it was cut from, so its values are those of what it became, and its energy for each area isn't that phase's surface energy. ", "The bare film leaves this phase, so the energy of the change from it includes that, and is only rough. "]}, "run_times": ["a crystal's r²SCAN+rVV10 relaxation in VASP, with steps from PET-MAD, 6 runs (12 to 24 atoms): 219 to 776 s each on 16 vCPUs (AMD EPYC, Intel Xeon).", "a search of the faces with the learned potential PET-MAD, 5 runs (36 to 38 atoms): 232 to 459 s each on 16 vCPUs (AMD EPYC, Intel Xeon).", "a film's r²SCAN+rVV10 relaxation in VASP, with steps from PET-MAD, 16 runs (36 to 38 atoms): 503 to 4,136 s each on 16 vCPUs (AMD EPYC, Intel Xeon).", "relaxations with the learned potential PET-MAD, 4 runs (36 to 38 atoms): 31 to 91 s each on 8 vCPUs (AMD EPYC, Intel Xeon).", "a film's single points in VASP, in r²SCAN+rVV10, r²SCAN, PBEsol and the LDA, with Bader's charges by critic2, 2 runs (36 to 38 atoms): 469 to 628 s each on 16 vCPUs (AMD EPYC, Intel Xeon).", "a film's r²SCAN+rVV10 single point in VASP, as a triplet (38 atoms): 1,442 s on 16 vCPUs (Intel Xeon).", "a film's one-shot HSE06 single point in VASP, after one in r²SCAN+rVV10, 2 runs (36 to 38 atoms): 390 to 456 s each on 16 vCPUs (AMD EPYC, Intel Xeon).", "a film's HSE06 single point in VASP, after one in r²SCAN+rVV10, 2 runs (36 to 38 atoms): 1,701 to 2,094 s each on 32 vCPUs (AMD EPYC).", "a crystal's single points in VASP, in r²SCAN+rVV10, r²SCAN, PBEsol and the LDA, with Bader's charges by critic2 (12 atoms): 192 s on 8 vCPUs (AMD EPYC).", "a crystal's one-shot HSE06 single point in VASP, after one in r²SCAN+rVV10, 3 runs (12 atoms): 125 to 210 s each on 8 vCPUs (AMD EPYC).", "a crystal's HSE06 single point in VASP, after one in r²SCAN+rVV10 (12 atoms): 576 s on 16 vCPUs (Intel Xeon).", "a crystal's single points in VASP, in r²SCAN+rVV10, r²SCAN, PBEsol and the LDA, with Bader's charges by critic2, 2 runs (12 atoms): 215 to 322 s each on 16 vCPUs (AMD EPYC).", "a crystal's HSE06 single point in VASP, after one in r²SCAN+rVV10, 2 runs (12 atoms): 929 to 1,308 s each on 32 vCPUs (AMD EPYC).", "a molecule's r²SCAN+rVV10 relaxation in VASP, with steps from PET-MAD, and its single points in the other functionals (2 atoms): 832 s on 16 vCPUs (AMD EPYC)."]}